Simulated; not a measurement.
{"series": "A molecule breaks one of a surface atom's bonds (the proton's relay: none; the surface: Si₀.₅Ge₀.₅(100)-(2×1), with one Cl on each dimer atom; the site: 1; the bond: to *Si (a back bond); the atom's end groups: Cl₃; the atom's bonds to the solid: 1; the earlier steps: 2 × Cl₂)", "what_changes": "the etchant", "about": "These values are gathered from the members' own records, and the series may have further members that aren't given here. A pair of members is compared in the methods that have both. The methods disagree on it if two put it in opposite orders, each by more than any stated margin, and it's otherwise too close to tell if one is within that margin. Signs are counted likewise. A percentage is null where the mean size is within the margin. Agreement between methods doesn't show that they're right.", "quantities": [{"quantity": "the reaction energy, in eV", "methods_and_checks": [{"for": ["Cl₂"], "about": "Plane-wave PAW DFT on slabs in the DFT code, with no zero-point terms. A learned potential proposed the structures, r²SCAN+rVV10 converged them, and any other method is a single point on those. Where 17 saddles from the same search were set against experiments, mostly for small molecules on silicon and metals, r²SCAN+rVV10's energy from the gas was off by 0.38 eV on average (70% of their mean size), and too low in 16. Against seven measured activation energies of eliminations from silanes, halodisilanes and germanes in the gas, r²SCAN+rVV10 with zero-point terms was off by 0.18 eV on average (8%), and missed our mark on the changes between like reactions (0.28 eV off, or about 100% of their mean size). On those molecules ωB97M-V (7%) and CCSD(T) (5%) met our marks. The highest step of one atom's removal didn't predict the measured activation energies of eight whole etches of Si and SiO₂, and missed our mark. Three of those, all by halogens or their atoms, had a stage for which no path to a stable product was found, and the other five were off by 0.8 eV on average (about 80%). RPBE has no dispersion term, so can put a state that dispersion binds, as it does a large adsorbed molecule, far too high. The methods' agreement is therefore also counted without it."}, {"for": ["HCl"], "about": "Plane-wave PAW DFT on slabs in the DFT code, with no zero-point terms. A learned potential proposed the structures, r²SCAN+rVV10 converged them, and any other method is a single point on those. Where 17 saddles from the same search were set against experiments, mostly for small molecules on silicon and metals, r²SCAN+rVV10's energy from the gas was off by 0.38 eV on average (70% of their mean size), and too low in 16. Against seven measured activation energies of eliminations from silanes, halodisilanes and germanes in the gas, r²SCAN+rVV10 with zero-point terms was off by 0.18 eV on average (8%), and missed our mark on the changes between like reactions (0.28 eV off, or about 100% of their mean size). On those molecules ωB97M-V (7%) and CCSD(T) (5%) met our marks. The highest step of one atom's removal didn't predict the measured activation energies of eight whole etches of Si and SiO₂, and missed our mark. Three of those, all by halogens or their atoms, had a stage for which no path to a stable product was found, and the other five were off by 0.8 eV on average (about 80%). RPBE has no dispersion term, so can put a state that dispersion binds, as it does a large adsorbed molecule, far too high. The methods' agreement is therefore also counted without it. A value “on a cluster” is a hybrid's on the slab, corrected to the named method on a cluster that is cut from it, and so isn't independent of that hybrid's."}], "members": [{"member": "Cl₂", "note": "Its own record lists a doubt. A search for the etchant's first reaction there has a record of its own. Earlier steps left its group in a pit, and the value includes the relief of any strain there. Its layer is crowded, and the value includes that strain or its relief.", "r²SCAN+rVV10": -4.55, "HSE06-D3(BJ)": -4.26, "rev-vdW-DF2": -4.17, "RPBE": -5.31, "ωB97M-V": -4.35}, {"member": "HCl", "note": "Its own record lists a doubt. Earlier steps left its group in a pit, and the value includes the relief of any strain there. Its layer is crowded, and the value includes that strain or its relief.", "r²SCAN+rVV10": -2.8, "HSE06-D3(BJ)": -2.53, "rev-vdW-DF2": -2.56, "RPBE": -4.14, "ωB97M-V on a cluster": -2.66}], "agreement": {"margin": 0.03, "all methods but RPBE and ωB97M-V on a cluster": {"on_each_member's_sign": {"agree": 2, "disagree": 0}, "on_each_pair's_order": {"agree": 1, "disagree": 0}}, "all methods": {"on_each_member's_sign": {"agree": 2, "disagree": 0}, "on_each_pair's_order": {"agree": 1, "disagree": 0}}, "HSE06-D3(BJ) against r²SCAN+rVV10": {"on_each_member's_sign": {"agree": 2, "disagree": 0}, "on_each_pair's_order": {"agree": 1, "disagree": 0}, "mean_difference": 0.28, "mean_absolute_difference_as_percent_of_the_mean_size": 7.6, "mean_absolute_difference_in_changes_between_members_as_percent_of_their_mean_size": 1.1}, "rev-vdW-DF2 against r²SCAN+rVV10": {"on_each_member's_sign": {"agree": 2, "disagree": 0}, "on_each_pair's_order": {"agree": 1, "disagree": 0}, "mean_difference": 0.31, "mean_absolute_difference_as_percent_of_the_mean_size": 8.4, "mean_absolute_difference_in_changes_between_members_as_percent_of_their_mean_size": 8.0}, "RPBE against r²SCAN+rVV10": {"on_each_member's_sign": {"agree": 2, "disagree": 0}, "on_each_pair's_order": {"agree": 1, "disagree": 0}, "mean_difference": -1.05, "mean_absolute_difference_as_percent_of_the_mean_size": 28.6, "mean_absolute_difference_in_changes_between_members_as_percent_of_their_mean_size": 33.1}}}]}